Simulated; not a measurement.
{"material": "amorphous Ge₄₄Si₂₆Se₃₀", "family": "infrared chalcogenide glasses", "design": {"base": "Ge", "second": "Se", "second_percent": 30, "third": "Si", "third_percent": 26, "fourth": null, "fourth_percent": 0}, "nominal_atomic_percent": {"Ge": 44.0, "Se": 30.0, "Si": 26.0}, "method": "One cell of this glass, which learned potentials quenched from the melt and DFT then relaxed. One cell's values scatter about the glass's. The melts were cooled under a load, which was chosen to bring six trial glasses near their measured densities. So fast a quench leaves more disorder than a real glass has, and the composition may really crystallise or unmix. VASP then calculated the cells in r²SCAN+rVV10 at one k-point, without spin. A cell counts as relaxed if no force is over 0.15 eV/Å. A learned potential proposes how the ions follow a strain or a field, and directions in which it slides are pinned. That can leave one cell's modulus a fifth too high. The moduli are Voigt's averages, an upper bound. Neighbours are counted within 0.4 Å of the sum of their covalent radii but not across four-membered rings, and their means are over the atoms. The mean bond length averages each kind of bond's median. The formation energy is from the elements' crystals and molecules, whose runs had their own cutoff and k-meshes, with no correction. The electrons' responses are plain r²SCAN's. The spectrum is of independent electrons on a finer mesh, with the empty bands raised by HSE06's shift. Tauc's line is fitted where α is 100,000 to 400,000 per cm. The index is at 1550 nm, from that spectrum alone. The index leaves out the defects' absorption, below the Tauc gap or under 0.25 eV in r²SCAN. A nearly gapless cell's index can be a fifth from the others'.", "check_against_measurements": {"summary": "Against measurements on chalcogenide films and glasses, this method's mean error, and its root-mean-square error in a change, were: density 3% low and 4% (32 cases, and 1 with no value); Young's modulus 14% low and 20% (32 cases); index 7% high and 11% (18 cases); dielectric constant κ 4% high and 24% (8 cases, and 2 with no value); Tauc gap 22% low and 29% (27 cases). Over amorphous materials of all sorts, they were 1% high and 2% for 50 bond lengths, and 1% high and 13% for 53 coordination numbers. Between like materials the Tauc gap did no better than predicting no change. There were too few cases to judge dielectric constant κ. No formation energy or thermal conductivity was compared.", "properties": {"density": {"bar": "met", "least_change_taken_as_resolved": "10%"}, "Young's modulus": {"bar": "missed, with an error in a change of 20%, against a bar of 13% and 44% for predicting no change", "least_change_taken_as_resolved": "22%"}, "refractive index": {"bar": "missed, with an error in a change of 11%, against a bar of 3.5% and 22% for predicting no change", "least_change_taken_as_resolved": "13%"}, "mean bond length": {"bar": "missed, with an error in a change of 2.7% among films, against a bar of 2% and 22% for predicting no change", "least_change_taken_as_resolved": "4%"}, "mean coordination number": {"bar": "missed, with an error in a change of 13% (15% among films), against a bar of 10% and 69% for predicting no change", "least_change_taken_as_resolved": "17%"}}, "failed": {"Tauc gap, between like materials": "an error in a change of 29%, against a bar of 9% and 24% for predicting no change"}}, "atoms_in_the_cell": {"Ge": 44, "Se": 30, "Si": 26}, "density_g_per_cm3": 4.339, "youngs_modulus_gpa": 63.144, "mean_coordination": 3.4, "mean_bond_length_angstrom": 2.424, "formation_energy_ev_per_atom": -0.023, "static_dielectric_constant": 15.317, "refractive_index": 3.713, "tauc_gap_ev": 1.001, "bulk_modulus_gpa": 39.86, "shear_modulus_gpa": 25.544, "electronic_dielectric_constant": 11.736, "hse06_gap_between_levels_at_gamma_ev": 0.928, "failures": [], "structure_from_the_learned_potential": {"cubic_cell_side_angstrom": 13.494, "positions_angstrom": {"Ge": [[5.33, 8.688, 10.399], [2.274, 3.696, 9.594], [10.928, 0.868, 9.617], [3.977, 8.812, 12.491], [13.04, 4.064, 7.538], [1.717, 10.711, 4.394], [5.849, 8.482, 6.957], [7.585, 13.044, 13.086], [4.952, 2.326, 7.299], [5.786, 1.434, 13.06], [7.24, 11.151, 4.222], [9.158, 10.491, 5.485], [10.29, 9.322, 1.776], [13.41, 8.861, 11.703], [0.847, 1.858, 10.357], [8.996, 13.355, 8.548], [7.582, 10.269, 13.275], [6.793, 0.559, 7.643], [3.985, 8.92, 2.692], [0.702, 7.404, 9.848], [7.033, 12.506, 2.16], [4.416, 4.798, 0.617], [12.355, 10.538, 8.663], [9.872, 0.78, 4.819], [10.958, 9.385, 4.188], [3.589, 7.234, 0.877], [12.219, 12.048, 6.727], [5.93, 13.007, 9.698], [8.068, 12.286, 10.615], [12.72, 11.159, 4.497], [4.709, 10.943, 9.476], [12.783, 2.676, 12.096], [12.921, 5.155, 12.104], [1.332, 10.468, 8.461], [3.935, 1.101, 1.159], [4.722, 10.717, 7.015], [8.939, 10.015, 9.94], [11.286, 10.169, 11.152], [10.75, 11.195, 13.481], [11.87, 0.8, 1.461], [5.211, 6.71, 8.742], [1.954, 10.131, 12.138], [11.965, 0.017, 3.717], [12.446, 6.143, 8.71]], "Se": [[4.244, 4.431, 3.096], [11.536, 7.916, 7.379], [5.18, 10.73, 13.436], [6.875, 5.253, 0.446], [2.051, 1.563, 4.226], [10.992, 7.17, 0.866], [1.769, 5.594, 11.148], [8.228, 9.055, 7.248], [10.931, 3.064, 1.907], [2.345, 8.266, 8.438], [4.764, 0.301, 4.781], [11.109, 5.839, 10.631], [12.911, 11.191, 1.282], [5.89, 4.337, 6.362], [8.715, 4.496, 3.994], [1.029, 3.685, 1.414], [2.268, 0.072, 7.295], [1.953, 4.35, 7.36], [12.331, 12.426, 10.508], [1.212, 7.28, 1.532], [9.466, 3.486, 7.618], [7.582, 8.544, 11.473], [7.945, 1.117, 3.219], [7.555, 6.016, 9.311], [4.678, 3.219, 9.829], [8.725, 3.182, 11.454], [7.859, 8.46, 1.703], [6.46, 7.245, 4.78], [12.434, 5.821, 4.176], [2.572, 8.444, 4.617]], "Si": [[8.655, 6.29, 5.455], [13.337, 1.717, 4.756], [3.062, 11.132, 2.412], [9.999, 3.173, 5.389], [2.469, 0.247, 11.11], [2.452, 11.364, 6.565], [6.103, 12.374, 5.969], [4.667, 12.895, 2.658], [4.672, 1.13, 10.949], [12.834, 1.877, 8.552], [9.028, 1.984, 1.304], [0.342, 1.707, 0.469], [12.264, 3.789, 5.288], [2.509, 11.508, 10.282], [9.907, 12.533, 6.516], [1.609, 11.504, 0.556], [0.058, 0.539, 6.818], [10.523, 1.776, 11.784], [6.347, 9.111, 3.368], [7.463, 3.137, 13.42], [10.925, 7.193, 5.261], [2.848, 2.811, 2.47], [13.089, 7.228, 13.432], [9.971, 0.212, 0.002], [7.831, 5.067, 7.314], [2.078, 0.224, 13.427]]}}, "structure_relaxed_by_dft": {"cubic_cell_side_angstrom": 13.406, "positions_angstrom": {"Ge": [[5.265, 8.561, 10.308], [2.3, 3.702, 9.513], [10.838, 0.818, 9.625], [3.912, 8.738, 12.379], [12.903, 3.951, 7.473], [1.753, 10.685, 4.35], [5.801, 8.366, 6.858], [7.639, 13.057, 12.973], [4.937, 2.334, 7.238], [5.831, 1.494, 12.962], [7.254, 11.078, 4.154], [9.17, 10.372, 5.408], [10.216, 9.101, 1.799], [13.155, 8.826, 11.627], [0.864, 1.885, 10.292], [8.949, 13.168, 8.56], [7.597, 10.076, 13.092], [6.822, 0.579, 7.631], [4.005, 8.862, 2.669], [0.642, 7.391, 9.744], [7.05, 12.455, 2.089], [4.262, 4.744, 0.631], [12.145, 10.387, 8.682], [9.679, 0.782, 4.772], [10.974, 9.281, 4.136], [3.538, 7.182, 0.874], [12.217, 11.896, 6.713], [5.859, 12.891, 9.635], [7.922, 12.055, 10.614], [12.676, 11.091, 4.441], [4.647, 10.834, 9.407], [12.702, 2.679, 12.023], [12.905, 5.128, 12.037], [1.223, 10.495, 8.343], [3.98, 1.148, 1.135], [4.753, 10.645, 6.942], [8.925, 9.852, 9.94], [10.971, 10.221, 11.542], [10.563, 11.185, 0.392], [11.815, 0.876, 1.496], [5.131, 6.619, 8.648], [1.863, 10.051, 12.018], [11.735, 13.353, 3.694], [12.354, 6.032, 8.644]], "Se": [[4.122, 4.463, 3.184], [11.485, 7.811, 7.298], [5.164, 10.678, 13.242], [6.677, 5.35, 0.347], [1.871, 1.181, 3.803], [10.909, 6.915, 0.933], [1.804, 5.631, 11.056], [8.251, 8.764, 7.054], [10.965, 3.166, 1.998], [2.231, 8.27, 8.268], [4.79, 0.338, 4.709], [11.048, 5.817, 10.605], [12.921, 11.076, 1.382], [5.887, 4.309, 6.259], [8.692, 4.604, 3.928], [1.044, 3.733, 1.382], [2.366, 0.18, 7.203], [1.926, 4.269, 7.253], [12.16, 12.267, 10.551], [1.158, 7.319, 1.589], [9.432, 3.452, 7.524], [7.469, 8.276, 11.423], [7.784, 1.248, 3.149], [7.483, 5.948, 9.248], [4.714, 3.256, 9.778], [8.656, 3.316, 11.315], [7.821, 8.299, 1.694], [6.337, 7.121, 4.679], [12.536, 5.739, 4.178], [2.596, 8.403, 4.612]], "Si": [[8.6, 6.427, 5.481], [13.216, 1.591, 4.705], [3.101, 11.063, 2.379], [9.917, 3.185, 5.262], [2.462, 0.263, 11.033], [2.491, 11.367, 6.511], [6.144, 12.325, 5.916], [4.694, 12.805, 2.601], [4.671, 1.145, 10.871], [12.747, 1.781, 8.511], [9.002, 2.211, 1.33], [0.375, 1.72, 0.493], [12.205, 3.701, 5.189], [2.445, 11.447, 10.174], [9.881, 12.423, 6.498], [1.626, 11.427, 0.552], [0.122, 0.481, 6.773], [10.408, 1.879, 11.72], [6.337, 9.031, 3.339], [7.43, 3.274, 13.306], [10.935, 7.091, 5.19], [2.832, 2.799, 2.462], [12.973, 7.156, 13.391], [9.864, 0.441, 0.092], [7.805, 5.041, 7.239], [2.104, 0.245, 13.349]]}}, "run_times": ["melt and quench on a learned NEP in LAMMPS, and an anneal on PET-MAD-S 1.6, 6 runs (100 atoms): 958 to 1,018 s each on 4 vCPUs (Intel Xeon).", "r²SCAN+rVV10 relaxation in VASP, 6 runs (100 atoms): 232 to 1,018 s each on 16 vCPUs (AMD EPYC, Intel Xeon).", "r²SCAN response to a field in VASP, 4 runs (100 atoms): 897 to 2,102 s each on 16 vCPUs (AMD EPYC, Intel Xeon).", "r²SCAN+rVV10 force constants in VASP, 4 runs (100 atoms): 338 to 516 s each on 16 vCPUs (AMD EPYC, Intel Xeon).", "r²SCAN+rVV10 elastic constants in VASP, 6 runs (100 atoms): 521 to 892 s each on 16 vCPUs (AMD EPYC, Intel Xeon).", "HSE06 levels in VASP, 4 runs (100 atoms): 95 to 151 s each on 16 vCPUs (AMD EPYC, Intel Xeon).", "r²SCAN optical spectrum in VASP, 4 runs (100 atoms): 311 to 354 s each on 16 vCPUs (AMD EPYC, Intel Xeon)."]}